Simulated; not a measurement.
{"formula": "C10H8N2O3S", "space_group": "P-1", "property": "effective masses", "method": {"name": "r²SCAN+rVV10 without spin–orbit coupling or phonons, as the bare bands' conductivity masses, averaged over each edge's carriers at 300 K", "program": "The DFT code and BoltzTraP2 26.3.1"}, "notes": ["A carrier's mass is the harmonic mean over directions.", "The distance to the next band is the least at one k-point, among the states within 0.1 eV of the edge.", "Coordinates of k are in the reciprocal axes of the conventional cell.", "The remaining notes are on the crystal's structure and ground state.", "In a crystal of molecules, the gap in r²SCAN+rVV10 was typically 35 to 45% narrower than by G₀W₀ in our tests."], "caution": "Some of these results are doubtful; see the notes after them.", "structure": {"cell": {"a": 6.081, "b": 6.791, "c": 11.423, "alpha": 100.63, "beta": 99.64, "gamma": 96.6}, "sites": [["C", "2i", 0.0046, 0.2418, 0.0278], ["C", "2i", 0.1375, 0.7577, 0.8886], ["C", "2i", 0.2355, 0.81, 0.4441], ["C", "2i", 0.2855, 0.7499, 0.1257], ["C", "2i", 0.3516, 0.749, 0.2553], ["C", "2i", 0.3654, 0.7522, 0.9277], ["C", "2i", 0.4152, 0.3104, 0.5677], ["C", "2i", 0.4416, 0.7487, 0.0488], ["C", "2i", 0.427, 0.7503, 0.5011], ["C", "2i", 0.4531, 0.312, 0.6911], ["H", "2i", 0.0643, 0.8641, 0.2865], ["H", "2i", 0.1065, 0.8612, 0.4916], ["H", "2i", 0.1822, 0.2373, 0.0577], ["H", "2i", 0.2639, 0.3606, 0.5259], ["H", "2i", 0.3328, 0.3638, 0.745], ["H", "2i", 0.381, 0.2485, 0.9152], ["H", "2i", 0.48, 0.7535, 0.8642], ["H", "2i", 0.4522, 0.7525, 0.5972], ["O", "2i", 0.0797, 0.5853, 0.6623], ["O", "2i", 0.1346, 0.9533, 0.7135], ["O", "2i", 0.2184, 0.2372, 0.2673], ["N", "2i", 0.0654, 0.7538, 0.0878], ["N", "2i", 0.2045, 0.8092, 0.3256], ["S", "2i", 0.0222, 0.7636, 0.7357]], "relaxed_in": "r²SCAN+rVV10", "starting_structure": "a measured one from the Crystallography Open Database"}, "values": {"electron_mass_mₑ": 3.1, "electron_masses_by_direction_mₑ": {"at 10° from [1−11]": 1.2, "at 20° from [1−1−1]": 12, "at 13° from [110]": 42}, "electron_density_of_states_mass_mₑ": 5.7, "effective_density_of_conduction_states_at_300_K_per_cm3": 3.5e+20, "conduction_bottom_at": "zone-boundary point k = (0.5, −0.5, 0)", "distance_to_the_next_conduction_band_eV": 0.1, "hole_mass_mₑ": 7.1, "hole_masses_by_direction_mₑ": {"at 3° from [110]": 3.6, "at 6° from the normal to the ab plane": 8.3, "at 7° from [1−10]": 36}, "hole_density_of_states_mass_mₑ": 9.0, "effective_density_of_valence_states_at_300_K_per_cm3": 6.7e+20, "valence_top_at": "near k = (0.14, −0.15, 0.27)", "distance_to_the_next_valence_band_eV": 0.0}, "ground_state": {"method": "r²SCAN+rVV10", "program": "dft", "energy_above_hull_meV_per_atom": 236, "magnetic_order": "none"}, "notes_on_the_results": {"notes": ["HSE06 puts the valence top at zone-boundary point k = (0, 0, 0.5), so the holes' masses may differ from these.", "The remaining notes are on the crystal's structure and ground state.", "Its volume ends 6% smaller than in the measured structure from which it began. The calculation leaves out thermal and zero-point expansion."], "on_the_method": {"known_error": "We have no test on crystals of molecules or on bands as narrow as its electrons' and holes', whose masses depend strongly on the functional, and whose real carriers often hop as small polarons."}}, "run_times": {"this_property": ["r²SCAN+rVV10 single point with band energies, 6 runs (48 atoms, 24 k-points): from 7 s (bands at 1 k-point) to 31 s (bands at 320 k-points) on 16 vCPUs, summing to 2.1 min.", "BoltzTraP2, band interpolation and Boltzmann transport (48 atoms, 6 bands, 601 irreducible k-points): 7 s on 4 vCPUs (AMD EPYC).", "Together these used 35 vCPU-minutes."]}}